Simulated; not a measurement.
{"formula": "NdCo2Al8", "space_group": "Pbam", "property": "orbital make-up of the electronic states", "method": {"name": "r²SCAN, with Löwdin's projections of the states", "program": "our DFT code", "known_error": "In our tests on 61 crystals, our DFT code and VASP agreed within 0.05 eV on a centre and 1 point on a share nine times in ten, but another choice of orbitals often changes a share by 10 to 60% of itself, and typically moves a centre by 0.1 eV, or by 0.3 for an early metal's d and 0.7 for a metal's p."}, "notes": ["Our DFT code projects the states on free atoms' orbitals, made orthogonal by Löwdin's method, and our own script averages over energy, so counts and shares are approximate.", "A shell's centre is the mean energy of the middle 80% of its filled states, over all its element's atoms, and its marks are the means around their 10% and 90% points. Its count includes its share of the bonds, so a formally empty shell has one too.", "Energies are from the Fermi level, and states are counted down to −12 eV, or −17 for Nd 5d and Al 3p. A shell may have gaps between its marks, so its centre is a mean and needn't be a level. Weight in a distant band can pull a mark far out, and the centre too.", "Densities of states are of both spins, and are converged to about 5%, except beside narrow peaks and in dips. Those at the Fermi level are averaged over about 0.1 eV, so beside a steep edge they take in its tail.", "The rest of the states lies in shells that aren't named, such as most elements' outer s, or in no orbital, as between the atoms. Most metals' empty p shells aren't projected on, so their neighbours' counts and shares take in part of that weight.", "The d shell of Nd is wide enough to take in part of the neighbours' states, so its weight in the filled states and at the Fermi level can be too high.", "The remaining notes are on the crystal's structure and ground state.", "Nd is calculated as trivalent, with its 4f electrons held in the core, so their moment and levels are left out. Its PAW file is pslibrary's, regenerated with an added f projector that was set by agreement with VASP."], "structure": {"cell": {"a": 12.395, "b": 14.299, "c": 3.978}, "sites": [["Nd", "4g", 0.1592, 0.1816, 0], ["Co", "4g", 0.0345, 0.5944, 0], ["Co", "4g", 0.1516, 0.9037, 0], ["Al", "2a", 0, 0, 0], ["Al", "2d", 0, 0.5, 0.5], ["Al", "4g", 0.0962, 0.7472, 0], ["Al", "4g", 0.1593, 0.4559, 0], ["Al", "4h", 0.027, 0.8683, 0.5], ["Al", "4h", 0.0463, 0.3213, 0.5], ["Al", "4h", 0.1586, 0.6202, 0.5], ["Al", "4h", 0.1689, 0.0076, 0.5], ["Al", "4h", 0.236, 0.8284, 0.5]], "relaxed_in": "r²SCAN", "starting_structure": "a calculated one from the Materials Project"}, "values": {"filled_shells": {"Nd 5d": {"electrons_per_atom": 2.5, "centre_eV": -2.93, "lower_mark_eV": -6.1, "upper_mark_eV": -0.7}, "Co 3d": {"electrons_per_atom": 8.1, "centre_eV": -2.18, "lower_mark_eV": -3.7, "upper_mark_eV": -1.0}, "Al 3p": {"electrons_per_atom": 2.2, "centre_eV": -4.01, "lower_mark_eV": -8.2, "upper_mark_eV": -1.1}}, "states_at_the_fermi_level_per_eV_per_atom": 0.36, "mean_states_per_eV_per_atom_in_ranges_from_the_fermi_level": {"−1.5 to 0 eV": 0.45, "−0.3 to 0 eV": 0.26, "0 to 0.3 eV": 0.34, "0 to 1.5 eV": 0.41}, "shares_at_the_fermi_level_percent": {"Al 3p": 38, "Co 3d": 32, "Nd 5d": 16, "the rest": 14}, "states_at_the_fermi_level_per_eV_per_atom_of_its_element": {"Nd 5d": 0.61, "Co 3d": 0.64, "Al 3p": 0.19}}, "ground_state": {"method": "r²SCAN", "program": "our DFT code", "energy_above_hull_meV_per_atom": 0, "magnetic_order_without_4f_moments": "none"}, "notes_on_the_results": {"notes": ["Within 1.5 eV of the Fermi level the density of states, per eV and atom and averaged over about 0.1 eV, is highest (0.75) at −1.15 eV. Within 1.5 eV of the Fermi level it is lowest (0.18) at −0.30 eV."]}, "run_times": {"this_property": ["Our DFT code, r²SCAN single point with density of states (44 atoms, 81 k-points, 510-point k-mesh for the density of states): 2.3 min on 16 vCPUs (AMD EPYC)."]}}